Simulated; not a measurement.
{"formula": "PbCd2Br6", "space_group": "C2/m", "property": "relaxed structure and formation energy", "method": {"name": "r²SCAN+rVV10", "program": "dft", "known_error": "On layered crystals in our tests, it missed measured formation enthalpies by 0.08 eV per atom and volumes by 1.9% on average. Its competing phases and elements may have used any of our builds. Put on one zero, their energies agreed within 0.13 meV per atom in nine of ten, but about one magnetic run in fifty ended in another state."}, "notes": ["A learned potential took the relaxation's first steps, and DFT finished it. No distortion of lower symmetry was looked for, except any that an order of spins or orbitals brings, so the crystal may be unstable against one.", "The values with spin–orbit coupling rest on a further run, with no atom moved. All the others leave it out. In our tests on four compounds of Pb, formation energies lay 0.12 eV per atom below measured enthalpies on average without the coupling, and 0.03 below with it.", "The hull is built from a list of measured and predicted phases of these elements, in the same method. Most of those were relaxed by a learned potential and then loosely by DFT, which in a few left the potential's cell as it was.", "Without spin–orbit coupling, which lowers free atoms of Tl, Pb, Bi and Po, the cohesive energy is too high.", "A label such as Br1 counts that element's sites, in the structure's order.", "The formation energy is relative to fcc Pb, hcp Cd and solid Br₂.", "Our list of phases has no other structure of this formula, so none was compared.", "Without spin–orbit coupling, the gap in r²SCAN+rVV10 of a halide of Tl or Pb is typically about 10% too narrow."], "values": {"formation_energy_eV_per_atom": -1.025, "energy_above_hull_meV_per_atom": 26, "cohesive_energy_eV_per_atom": 2.65, "band_gap_eV": 3.09, "gap_is_direct": false, "least_direct_gap_eV": 3.61, "density_g_per_cm3": 5.42, "volume_Å3_per_atom": 31.05, "magnetic_order": "none", "formation_energy_with_spin_orbit_eV_per_atom": -0.991, "band_gap_with_spin_orbit_eV": 3.05, "least_direct_gap_with_spin_orbit_eV": 3.11, "dimensions_of_bonding": 2, "is_polar": false, "nearest_neighbours_Å": {"Cd–Br": 2.77, "Pb–Br": 3.01}, "neighbours": {"Pb": "6 Br (4 at 3.01 and 2 at 3.03 Å) [PbBr₆ octahedron, angles 83 to 97°]", "Cd": "6 Br at 2.77 to 2.81 Å [CdBr₆ octahedron, angles 86 to 94°]", "Br1": "3 Cd (1 at 2.77 and 2 at 2.81 Å)", "Br2": "2 Cd at 2.80 Å and 1 Pb at 3.03 Å", "Br3": "1 Cd at 2.78 Å and 2 Pb at 3.01 Å"}, "shortest_distances_of_other_pairs_Å": {"Cd–Cd": 4.0}, "lowest_mixture_of_other_formulas": [{"formula": "CdBr2", "space_group": "P6_3mc", "share_of_atoms": 0.667, "formation_energy_eV_per_atom": -1.048, "structure_is_from": "the Materials Project"}, {"formula": "PbBr2", "space_group": "Pnma", "share_of_atoms": 0.333, "formation_energy_eV_per_atom": -1.055, "structure_is_from": "the Materials Project"}], "energy_above_that_mixture_meV_per_atom": 26}, "structure": {"cell": {"a": 17.142, "b": 4.09, "c": 8.072, "beta": 99.1}, "sites": [["Pb", "2a", 0, 0, 0], ["Cd", "4i", 0.3301, 0, 0.6578], ["Br", "4i", 0.1669, 0, 0.5796], ["Br", "4i", 0.1774, 0, 0.1074], ["Br", "4i", 0.4942, 0, 0.7249]], "relaxed_in": "r²SCAN+rVV10", "before_relaxation": {"source": "a calculated one from the Alexandria database", "space_group": "C2/m", "cell": {"a": 18.118, "b": 4.176, "c": 8.496, "beta": 102.44}, "sites": [["Pb", "2a", 0, 0, 0], ["Cd", "4i", 0.3293, 0, 0.6597], ["Br", "4i", 0.1712, 0, 0.569], ["Br", "4i", 0.1727, 0, 0.1135], ["Br", "4i", 0.489, 0, 0.7345]]}}, "notes_on_the_results": {"notes": ["Through its 6 Br, Pb shares edges with 2 Pb and 4 Cd. Through its 6 Br, Cd shares edges with 2 Pb and 4 Cd.", "The strongest bonds, judged by their lengths, form layers, and the shortest contact between those is Br–Br at 3.67 Å.", "No moments survive from a start with parallel spins.", "The band gap is indirect, from a point near k = (0, 0.11, 0.5) to Γ. The least direct gap lies at a point near k = (0.02, 0, 0.31). Here k is in the reciprocal axes of the conventional cell."]}, "run_times": {"relaxation_and_ground_state": ["The learned potential PET-MAD, first guess at the structure, which DFT may not use (9 atoms): 16 s on 4 vCPUs (AMD EPYC).", "r²SCAN+rVV10 single point, 2 runs (9 atoms): 5 s (25 k-points) and 11 s (36 k-points, spin-polarised) on 4 vCPUs (AMD EPYC).", "r²SCAN+rVV10 relaxation, 2 runs (9 atoms): 7 s (36 k-points, 6 steps) and 11 s (162 k-points, 2 steps) on 16 vCPUs.", "r²SCAN+rVV10 single point with band energies, 2 runs (9 atoms, 36 k-points): 7 s (bands at 86 k-points) and 7 s (bands at 55 k-points) on 16 vCPUs (AMD EPYC).", "r²SCAN+rVV10 single point with band energies (9 atoms, 36 k-points, bands at 26 k-points): 8 s on 4 vCPUs (AMD EPYC).", "r²SCAN+rVV10+SOC single point with band energies (9 atoms, 25 k-points, bands at 14 k-points): 7 s on 16 vCPUs (AMD EPYC).", "Together these used 13 vCPU-minutes."]}}